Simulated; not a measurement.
{"formula": "Ag6InBi", "space_group": "Pmm2", "property": "plasma frequency and Fermi velocity", "method": {"name": "r²SCAN", "program": "The DFT code and BoltzTraP2 26.3.1", "known_error": "In our tests on 28 metals, its plasma frequencies missed the measured ones by 13% in the median and were mostly too high, most of all in the magnets Fe and FeSn, at 1.7 and 2.6 times the measured."}, "notes": ["BoltzTraP2 interpolated the bands from 1512 irreducible k-points. The sums over the Fermi surface are at 300 K, without spin–orbit coupling. The plasma frequency is Drude's, unscreened. All electrons are taken to have one mean free path λ, which isn't calculated. Correlations that make electrons heavier are left out."], "structure": {"cell": {"a": 4.821, "b": 6.184, "c": 5.223}, "sites": [["Ag", "1a", 0, 0, 0], ["Ag", "1d", 0.5, 0.5, 0.3688], ["Ag", "2g", 0, 0.2639, 0.541], ["Ag", "2h", 0.5, 0.2626, 0.8649], ["In", "1b", 0, 0.5, 0.0366], ["Bi", "1c", 0.5, 0, 0.3691]], "relaxed_in": "r²SCAN", "starting_structure": "a calculated one, made by putting other elements into a structure from the Materials Project or the Crystallography Open Database and relaxing it with the learned potential PET-OMat"}, "values": {"plasma_frequency_eV": 5.64, "rms_fermi_velocity_1e5_m_per_s": 9.19, "resistivity_times_mean_free_path_1e-16_ohm_m2": 15.2, "lowest_plasma_frequency_eV": 5.1, "highest_plasma_frequency_eV": 6.37, "resistivity_times_mean_free_path_along_best_axis_1e-16_ohm_m2": 13.0, "resistivity_times_mean_free_path_along_worst_axis_1e-16_ohm_m2": 17.1}, "ground_state": {"method": "r²SCAN", "program": "dft", "energy_above_hull_meV_per_atom": 47, "magnetic_order": "none"}, "notes_on_the_results": {"notes": ["The plasma frequency is 6.37 eV along a, 5.37 along c and 5.10 along b, with a root mean square of 5.64. On their own k-mesh, these sums have 0.28 states per eV and atom at the Fermi level.", "The resistivity times λ is 13.0 × 10⁻¹⁶ Ω m² along a, 16.1 along c and 17.1 along b, with a harmonic mean of 15.2."]}, "run_times": {"this_property": ["r²SCAN single point with band energies (8 atoms, 300 k-points, bands at 96 k-points): 19 s on 4 vCPUs (AMD EPYC).", "r²SCAN single point with band energies, 7 runs (8 atoms, 300 k-points): from 16 s (bands at 756 k-points) to 33 s (bands at 320 k-points) on 16 vCPUs, summing to 2.9 min.", "BoltzTraP2, band interpolation and Boltzmann transport, 4 runs (8 atoms, 5 bands): from 10 s (234 irreducible k-points) to 22 s (1,512 irreducible k-points) on 4 vCPUs (Intel Xeon), summing to 56 s.", "Together these used 52 vCPU-minutes."]}}